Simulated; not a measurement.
{"formula": "MgUI6", "space_group": "P-31m", "property": "refractive index and optical absorption", "method": {"name": "r²SCAN+rVV10 by independent particles, moved to HSE06's gap, without excitons, local fields, phonons or spin–orbit coupling", "program": "dft", "known_error": "We have no test on magnets, and in our tests on 54 other crystals with direct gaps over 1.2 eV, it missed the refractive index measured below the gap by 3% on average."}, "notes": ["Spin–orbit coupling, which is left out, splits a partly filled f shell, and may change the gap and this spectrum markedly.", "The onsets share the error of HSE06's gap. We have no test on such magnets, and in our tests on four magnetic dioxides of actinides HSE06 missed the measured gap by 0.3 eV on average.", "The remaining notes are on the crystal's structure and ground state.", "A partly filled 5f shell has several states in r²SCAN, and a calculation can end in one that is up to 0.1 eV per atom above the lowest, with another gap and another ranking of the magnetic orders. An order of the 5f electrons can distort a crystal far more here than it really does: in our tests it strained a cubic one by 3.5%.", "The ground state's moments on uranium are the spins alone, without the orbital moments that spin–orbit coupling brings. The real moments on uranium, and their order, may be quite different, or they may vanish.", "r²SCAN puts the filled 5f levels of uranium too high and the empty ones too low, so the real gap may be much wider than r²SCAN's, as it was by 1.5 to 2 eV in our tests of three dioxides.", "With spin–orbit coupling a gap in r²SCAN+rVV10 is usually too narrow, so it needn't be nearer the real one than the gap without.", "r²SCAN+rVV10 can choose the wrong magnetic order, or give one to a crystal that really has none."], "caution": "Some of these results are doubtful; see the notes after them.", "values": {"refractive_index_at_long_wavelengths": 2.05, "electronic_permittivity": 4.2, "refractive_index_at_589_nm": 2.14, "refractive_index_at_589_nm_by_polarisation": {"across c": 2.12, "along c": 2.19}, "birefringence_at_long_wavelengths": 0.065, "birefringence_at_589_nm": 0.071, "abbe_number": null, "onset_of_direct_absorption_at_1_per_μm_eV": 2.66, "onset_above_band_gap_eV": 0.24, "onset_of_direct_absorption_at_10_per_μm_eV": 3.77, "direct_absorption_at_589_nm_per_μm": 0, "efficiency_of_an_ideal_solar_cell_0.5_μm_thick_by_direct_absorption_percent": 6.6}, "structure": {"cell": {"a": 7.279, "c": 7.206}, "sites": [["Mg", "1a", 0, 0, 0], ["U", "1b", 0, 0, 0.5], ["I", "6k", 0.3247, 0, 0.2408]], "relaxed_in": "r²SCAN+rVV10", "starting_structure": "a calculated one from the Alexandria database"}, "ground_state": {"method": "r²SCAN+rVV10", "program": "dft", "energy_above_hull_meV_per_atom": 18, "magnetic_order": "antiferromagnetic", "kind_of_order_is_decided_in_this_method": false}, "notes_on_the_results": {"notes": ["Every transition is moved up by 1.51 eV, which makes the least direct gap 2.45 eV, as in HSE06. The band gap in HSE06 is 2.42 eV, and without phonons nothing is absorbed between the two.", "The transition across r²SCAN+rVV10's least direct gap is forbidden or nearly so: its Kane energy 2|p|²/m is under 0.01 eV. No transition at that point up to 3.0 eV higher has a mean Kane energy of 1 eV.", "Some polarisation reaches 1 per μm at 2.64 eV, but from 2.75 to 2.94 eV none does, and only at 3.22 eV do they all. By axis, it is first reached at 2.68 eV across c and 2.65 eV along c. In between, the strongest absorption falls back to 0.00 per μm, at 2.85 eV.", "Up to 9 eV, the mean ε₂, smoothed by 0.1 eV, has peaks of 2.6 at 4.7 eV, 5.1 at 6.2 eV and 8.2 at 8.7 eV.", "The mean index rises by 0.0927 from 656 to 486 nm, for an Abbe number of 12.3, which doesn't count, since the crystal absorbs at or near those wavelengths.", "Sunlight (AM1.5G) offers 7.2 mA/cm² above the band gap of 2.42 eV, of which a film 500 nm thick on a mirror, with no reflection at its front, absorbs 3.4. With only the radiative loss of a perfect absorber with that gap, a film's efficiency would be 6.6%. That is as uncertain as the absorption near the edge.", "The shift exceeds the gap that it corrects, so the strength of the absorption near the edge is uncertain. Where that absorption is strong, the index is uncertain too, even at long wavelengths. In a magnet one shift for all transitions is crude, and those within an ion's own shell, which colour many such crystals, are missing. Local fields would lower the index and the absorption most for light polarised perpendicular to its chains. With uranium, spin–orbit coupling could lower the edge by anything from almost nothing to about 1.2 eV, and no value from this spectrum is corrected for that. If p, d or f levels of uranium and I form a band edge, spin–orbit coupling mixes them, which can brighten a weak or forbidden transition, though not one that parity forbids, and can shrink the spread between polarisations. r²SCAN+rVV10 misplaces the f levels of uranium, so the transitions from or to them are unreliable.", "The order of its spins splits polarisations that the given structure makes alike, so the spread of the onsets is unsure, and the birefringence may owe something to that order.", "A weaker band lies below the main absorption, and the onset at 1 per μm may be either's.", "The remaining notes are on the crystal's structure and ground state.", "The crystal's relaxation began in space group C2/m with 8 atoms in the primitive cell, and ended within 0.03 Å of the higher symmetry of space group P-31m.", "The crystal lies 18 meV per atom above another structure of this formula, one built by analogy with a form of BaUI₆, in space group C2/c.", "The magnetic order is undecided, since the lowest states are too close to rank with confidence. The spins lie 7.2 Å or more apart and hardly couple, so they would be paramagnetic at all but the lowest temperatures.", "The gap depends on the order: in r²SCAN+rVV10 and on the same k-points, another state, with a net moment of 2.0 μB per formula unit, has a gap that is 0.13 eV narrower."]}, "run_times": {"this_property": ["HSE06 single point with band energies, with its SCF unconverged (16 atoms, 12 k-points, bands at 7 k-points, spin-polarised): 2.6 min on 32 vCPUs (Intel Xeon).", "HSE06 single point with band energies, 2 runs (16 atoms, 12 k-points, bands at 7 k-points, spin-polarised): 8.2 to 9.0 min each on 32 vCPUs (Intel Xeon).", "PBEsol+U single point, 2 runs (16 atoms, 4 k-points, spin-polarised): 39 s to 1.8 min each on 4 vCPUs (Intel Xeon).", "PBEsol+U single point (16 atoms, 4 k-points, spin-polarised): 2.5 min on 16 vCPUs (Intel Xeon).", "PBEsol+U search for the lowest filling of the orbitals (16 atoms, 4 k-points, spin-polarised, light settings): 5.2 min on 4 vCPUs (Intel Xeon).", "r²SCAN+rVV10 single point with independent-particle optics, 2 runs (16 atoms, 96 k-points, spin-polarised): 2.4 min (1 k-point for the optics, 53 empty bands) and 91 min (134 empty bands, k·p interpolation between the k-points) on 16 vCPUs (Intel Xeon).", "Together these used 37 vCPU-hours."]}}